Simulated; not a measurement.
{"series": "Core levels after adsorption of the radicals CH3, NH2, OH and F on Ru(0001), with a quarter layer of O in hcp hollows (2×2)", "what_changes": "the element", "about": "These values are gathered from the members' own records, and the series may have further members that aren't given here. A pair of members is compared in the methods that have both. The methods disagree on it if two put it in opposite orders, each by more than any stated margin, and it's otherwise too close to tell if one is within that margin. Signs are counted likewise. A percentage is null where the mean size is within the margin. Agreement between methods doesn't show that they're right.", "quantities": [{"quantity": "shift from the substrate's own line, of a surface atom that the species has changed, in eV", "methods_and_checks": ["Plane-wave PAW DFT in VASP 6.6.1, as the difference of total energies with and without a core hole, corrected on a surface for the hole's periodic images. Each functional takes the same structure, which r²SCAN+rVV10 in our DFT code relaxed, mostly from a learned potential's proposal. Each element's binding energies are tied to one measured line, so the functionals' agreement on their size shows little, and it's their changes between members that test them. The runs have a frozen core, and on our test molecules r²SCAN's 2p shifts of Al, Si, P and S were on average 6 to 7% larger than all-electron PySCF's, by up to 0.6 eV, and some metals' were off by as large a share or more. A small shift whose initial- and final-state parts nearly cancel can be off by a larger one. A member with unlike atoms of an element gives the sort that its note names. Unless the quantity names an element, that atom can be of another element from one member to the next, as the one that binds comes first. Outside metals each face has its own zero, its vacuum level, so a change of binding energy between faces includes that of their potentials, and spectra wouldn't show it as it stands. Members can differ in their site and coverage, and their own records have the known errors."], "members": [{"member": "CH3", "note": "3d5/2 of surface Ru bonded to O and 9 Ru, and to C of the species", "r²SCAN": 0.15, "RPBE": 0.13, "PBEsol": 0.14}, {"member": "NH2", "note": "3d5/2 of surface Ru bonded to 9 Ru, and to N of the species", "r²SCAN": -0.25, "RPBE": -0.23, "PBEsol": -0.21}, {"member": "F", "note": "3d5/2 of surface Ru bonded to 9 Ru, and to F of the species; its sort is unchecked against measurements", "r²SCAN": 0.03, "RPBE": 0.04, "PBEsol": 0.07}], "agreement": {"margin": 0.1, "all methods": {"on_each_member's_sign": {"agree": 2, "disagree": 0, "too_close_to_tell": 1}, "on_each_pair's_order": {"agree": 2, "disagree": 0, "too_close_to_tell": 1}}, "RPBE against r²SCAN": {"on_each_member's_sign": {"agree": 2, "disagree": 0, "too_close_to_tell": 1}, "on_each_pair's_order": {"agree": 2, "disagree": 0, "too_close_to_tell": 1}, "mean_difference": 0.00333, "mean_absolute_difference_as_percent_of_the_mean_size": 11.6, "mean_absolute_difference_in_changes_between_members_as_percent_of_their_mean_size": 10.0}, "PBEsol against r²SCAN": {"on_each_member's_sign": {"agree": 2, "disagree": 0, "too_close_to_tell": 1}, "on_each_pair's_order": {"agree": 2, "disagree": 0, "too_close_to_tell": 1}, "mean_difference": 0.0233, "mean_absolute_difference_as_percent_of_the_mean_size": 20.9, "mean_absolute_difference_in_changes_between_members_as_percent_of_their_mean_size": 12.5}}}]}